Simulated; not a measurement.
{"formula": "Sc6IrGa2", "space_group": "Immm", "property": "Bader charges", "method": {"name": "r²SCAN, with Bader's analysis of the density", "program": "our DFT code", "known_error": "In our tests on over 100 crystals, our DFT code's and VASP's mean charges of an element differed by 0.01 e in the median, and by about 0.3 e at most, in perchlorates, where our DFT code's match a calculation with all the electrons."}, "notes": ["Sites are numbered by element in the order of the structure's list, and are given only where an element's atoms differ by 0.05 e or more.", "A Bader charge is not an oxidation state: in a salt it's usually smaller, and in an alloy it also counts how the atoms share the space.", "Our own script averages the atoms' charges, and gives any maximum of the density on a bond between two like atoms of a non-metal or metalloid to those atoms.", "Electrons between the atoms, as in an electride, count as an atom's unless the density has a maximum there.", "The values leave out spin–orbit coupling."], "caution": "The crystal's structure or ground state is in some doubt; see the notes after the results.", "structure": {"cell": {"a": 8.87, "b": 9.017, "c": 9.186}, "sites": [["Sc", "8l", 0, 0.3295, 0.2793], ["Sc", "8m", 0.1749, 0, 0.2592], ["Sc", "8n", 0.1856, 0.2627, 0], ["Ir", "2a", 0, 0, 0], ["Ir", "2d", 0.5, 0, 0.5], ["Ga", "4e", 0.3502, 0, 0], ["Ga", "4h", 0, 0.1349, 0.5]], "relaxed_in": "r²SCAN", "starting_structure": "a calculated one from the Alexandria database"}, "values": {"mean_charges_e": {"Sc": 1.18, "Ir": -3.47, "Ga": -1.79}, "charges_of_unlike_sites_e": {"Sc1": 1.27, "Sc2": 1.32, "Sc3": 0.94, "Ir1": -3.24, "Ir2": -3.7, "Ga1": -1.68, "Ga2": -1.91}, "mean_basin_volumes_Å3": {"Sc": 14.9, "Ir": 39.9, "Ga": 27.2}}, "ground_state": {"method": "r²SCAN", "program": "our DFT code", "energy_above_hull_meV_per_atom": 76, "magnetic_order": "ferromagnetic", "kind_of_order_is_decided_in_this_method": false}, "notes_on_the_results": {"notes": ["The remaining notes are on the crystal's structure and ground state.", "DFT often gives a metal weak moments that the real one lacks, so this one's may not be real."]}, "run_times": {"this_property": ["Our DFT code, r²SCAN single point with Bader charges (18 atoms, 256 k-points, spin-polarised): 74 s on 16 vCPUs (Intel Xeon)."]}}